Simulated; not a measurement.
{"formula": "Pb3(PO4)2", "space_group": "C2/c", "property": "elastic stiffness", "method": {"name": "r²SCAN, from the stresses under strains of about 1% with the atoms relaxed, at 0 K", "program": "dft", "known_error": "In our tests of r²SCAN on semiconductors and insulators without moments, the bulk modulus was typically 6% from the measured one (167 crystals), and the shear modulus 4%, mostly too high (57)."}, "notes": ["The constants are the independent ones, in Voigt's notation, with x along a and y in the plane of a and b.", "The first three moduli are a polycrystal's, as Hill's means of Reuss's and Voigt's bounds, and they give the sound speeds and the Debye temperature. The hydrostatic bulk modulus is a single crystal's, in the limit of zero pressure. The minimum conductivity is Cahill's estimate of what vibrations alone would carry in the same solid fully disordered, at high temperature, and isn't the crystal's.", "An elastically stable crystal can still have unstable vibrations.", "The values leave out spin–orbit coupling.", "The remaining notes are on the crystal's structure and ground state.", "The gap in r²SCAN is typically 20 to 30% too narrow, by our tests.", "With spin–orbit coupling a gap in r²SCAN is usually too narrow, so it needn't be nearer the real one than the gap without."], "caution": "Some of these results are doubtful; see the notes after them.", "structure": {"cell": {"a": 11.008, "b": 8.802, "c": 8.897, "beta": 113.11}, "sites": [["Pb", "4e", 0, 0.0869, 0.25], ["Pb", "8f", 0.1474, 0.4538, 0.9389], ["P", "8f", 0.2133, 0.2017, 0.6994], ["O", "8f", 0.134, 0.3022, 0.2374], ["O", "8f", 0.1589, 0.0817, 0.5612], ["O", "8f", 0.1579, 0.3609, 0.6429], ["O", "8f", 0.1734, 0.157, 0.8429]], "relaxed_in": "r²SCAN", "starting_structure": "a measured one from the Crystallography Open Database"}, "values": {"bulk_modulus_GPa": 42.4, "shear_modulus_GPa": 22.5, "young_modulus_GPa": 57.4, "poisson_ratio": 0.27, "elastically_stable": true, "elastic_constants_GPa": {"C11": 49.3, "C12": 29.7, "C13": 19.9, "C22": 87.7, "C23": 43.4, "C33": 91.9, "C44": 42.6, "C55": 18.5, "C66": 24.3, "C15": 8.6, "C25": -8.7, "C35": -1.1, "C46": -13.7}, "density_g_per_cm3": 6.8, "hydrostatic_bulk_modulus_GPa": 38.7, "bulk_modulus_bounds_GPa": [38.7, 46.1], "shear_modulus_bounds_GPa": [18.9, 26.1], "universal_anisotropy_index": 2.1, "bulk_over_shear_modulus": 1.89, "young_moduli_along_x_y_z_GPa": [31.5, 49.2, 69.5], "linear_compressibilities_along_x_y_z_per_TPa": [18.2, 1.45, 6.16], "longitudinal_sound_speed_km_per_s": 3.26, "transverse_sound_speed_km_per_s": 1.82, "mean_sound_speed_km_per_s": 2.03, "debye_temperature_K": 243, "minimum_lattice_thermal_conductivity_W_per_m_K": 0.62}, "measured": ["Measured on Pb3(PO4)2 (trigonal high-pressure phase, R-3m): bulk modulus 43.93 GPa (298 K, fit to data at 1.8-6 GPa, extrapolated to zero pressure, compression).", "Measured: density 7.45 g/cm³.", "Measured: density 7.38 g/cm³ (low-temperature monoclinic, single crystal, directly measured density)."], "ground_state": {"method": "r²SCAN", "program": "dft", "energy_above_hull_meV_per_atom": 0, "magnetic_order": "none"}, "notes_on_the_results": {"notes": ["The crystal is so anisotropic that its polycrystal's shear modulus, and what follows from that, is only a rough guide."]}, "run_times": {"this_property": ["r²SCAN relaxation in a fixed cell for the elastic constants, 9 runs (26 atoms, 48 k-points): from 8 s (1 step) to 40 s (7 steps) on 16 vCPUs (AMD EPYC), summing to 3.9 min."]}}